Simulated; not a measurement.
{"formula": "La5As4Se", "space_group": "C2/m", "property": "relaxed structure and formation energy", "method": {"name": "r²SCAN+rVV10", "program": "dft"}, "notes": ["A learned potential took the relaxation's first steps, and DFT finished it. No distortion of lower symmetry was looked for, except any that an order of spins or orbitals brings, so the crystal may be unstable against one.", "The hull is built from a list of measured and predicted phases of these elements, in the same method. Most of those were relaxed by a learned potential and then loosely by DFT, which in a few left the potential's cell as it was.", "The states at the Fermi level are averaged over about 0.1 eV.", "A label such as La1 counts that element's sites, in the structure's order.", "The formation energy is relative to double hcp La, grey As and trigonal Se."], "values": {"formation_energy_eV_per_atom": -1.966, "energy_above_hull_meV_per_atom": 1, "cohesive_energy_eV_per_atom": 5.58, "band_gap_eV": 0.0, "states_at_fermi_level_per_eV_per_atom": 0.24, "unenhanced_sommerfeld_coefficient_mJ_per_K2_per_mol_of_atoms": 0.56, "density_g_per_cm3": 6.11, "volume_Å3_per_atom": 29.16, "magnetic_order": "none", "dimensions_of_bonding": 3, "is_polar": false, "nearest_neighbours_Å": {"La–As": 3.04, "La–Se": 3.12}, "neighbours": {"La1": "6 As at 3.09 Å [LaAs₆ octahedron]", "La2": "5 As (1 at 3.06, 2 at 3.07 and 2 at 3.08 Å) and 1 Se at 3.12 Å [LaAs₅Se octahedron]", "La3": "4 As (2 at 3.04, 1 at 3.05 and 1 at 3.07 Å) and 2 Se at 3.12 Å [LaAs₄Se₂ octahedron]", "As1": "6 La at 3.04 to 3.09 Å", "As2": "6 La at 3.05 to 3.09 Å", "Se": "6 La at 3.12 Å"}, "lowest_mixture_of_other_formulas": [{"formula": "La6As5Se", "space_group": "C2/m", "share_of_atoms": 0.8, "formation_energy_eV_per_atom": -1.95, "structure_is_from": "Alexandria"}, {"formula": "La3As2Se", "space_group": "Immm", "share_of_atoms": 0.2, "formation_energy_eV_per_atom": -2.037, "structure_is_from": "Alexandria"}], "energy_above_that_mixture_meV_per_atom": 1}, "structure": {"cell": {"a": 14.439, "b": 4.354, "c": 10.659, "beta": 119.51}, "sites": [["La", "2a", 0, 0, 0], ["La", "4i", 0.2023, 0, 0.8042], ["La", "4i", 0.3976, 0, 0.6033], ["As", "4i", 0.2012, 0, 0.3016], ["As", "4i", 0.4008, 0, 0.1025], ["Se", "2c", 0, 0, 0.5]], "relaxed_in": "r²SCAN+rVV10", "before_relaxation": {"source": "a guess, made by putting other elements into another crystal's structure, and relaxing or resizing it with learned potentials", "space_group": "C2/m", "cell": {"a": 14.454, "b": 4.353, "c": 10.669, "beta": 119.55}, "sites": [["La", "2a", 0, 0, 0], ["La", "4i", 0.2023, 0, 0.804], ["La", "4i", 0.3979, 0, 0.6037], ["As", "4i", 0.2009, 0, 0.3017], ["As", "4i", 0.4004, 0, 0.1019], ["Se", "2c", 0, 0, 0.5]]}}, "notes_on_the_results": {"notes": ["Through its 6 As, La1 shares edges with 12 La, and corners with 6 La (La–As–La 178 to 179°). Through its 5 As and 1 Se, La2 shares edges with 12 La, and corners with 6 La (La–As/Se–La 178 to 180°). Through its 4 As and 2 Se, La3 shares edges with 12 La, and corners with 6 La (La–As/Se–La 178 to 180°).", "Another structure of this formula, one from Alexandria in space group Immm, lies 2 meV per atom above the crystal, which counts as a tie, and has nearly the same volume.", "The relaxed crystal is itself among the listed phases, one built by analogy with a form of Tm₅As₄Se.", "No lower state came from starting with parallel spins."], "on_the_method": {"known_error": "On compounds with a large volume per atom in our tests, it missed measured formation enthalpies by 0.06 eV per atom and volumes by 1.7% on average. Its competing phases and elements may have used any of our builds. Put on one zero, their energies agreed within 0.13 meV per atom in nine of ten, but about one magnetic run in fifty ended in another state."}}, "run_times": {"relaxation_and_ground_state": ["The learned potential PET-MAD, first guess at the structure, which DFT may not use (10 atoms): 9 s on 4 vCPUs (AMD EPYC).", "r²SCAN+rVV10 single point, 2 runs (10 atoms): 16 s (36 k-points, spin-polarised) and 17 s (108 k-points, light settings) on 4 vCPUs (AMD EPYC).", "r²SCAN+rVV10 single point, 3 runs (10 atoms): from 9 s (108 k-points, spin-polarised, light settings) to 15 s (300 k-points) on 16 vCPUs (AMD EPYC), summing to 34 s.", "r²SCAN+rVV10 relaxation (10 atoms, 144 k-points, 4 steps): 13 s on 16 vCPUs (AMD EPYC).", "r²SCAN+rVV10 single point with band energies (10 atoms, 144 k-points, bands at 232 k-points): 24 s on 16 vCPUs (AMD EPYC).", "Together these used 22 vCPU-minutes."]}}